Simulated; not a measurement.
{"formula": "CuMg2IrO6", "space_group": "P2_1/c", "property": "altermagnetism and spin splitting", "method": {"name": "r²SCAN+U (U = 3 eV on Cu)", "program": "dft", "known_error": "Its classing of a given order agreed with a second analysis for all 137 antiferromagnets in our tests, and r²SCAN overstated the largest splitting by 40% in the one metal that we set against photoemission (Yang et al., arXiv:2405.12575)."}, "notes": ["In the calculated order, spins are opposed in all of the Cu–Ir pairs at 3.53 Å and in none at 4.18 Å. The real crystal's pattern can be another.", "The remaining notes are on the crystal's structure and ground state.", "The ground state's two gaps alone don't show whether spin–orbit coupling has inverted the bands.", "The magnetic orders were compared without spin–orbit coupling, which is strong on Ir, and can change which is lowest.", "r²SCAN+U can choose the wrong magnetic order, or give one to a crystal that really has none.", "Where Cu is beyond divalent, the gap and the moments can be false: r²SCAN with a U gave both to LaCuO₃, whose films are paramagnetic metals (Wang et al., arXiv:2504.07369, 2025)."], "caution": "The crystal's structure or ground state is in some doubt; see the notes after the results.", "values": {"is_altermagnet": true, "largest_spin_moment_within_a_sphere_μB": 1.03, "wave_type": "d", "mean_splitting_in_the_top_1_eV_of_filled_states_eV": 0.074, "mean_splitting_in_the_bottom_1_eV_of_empty_states_eV": 0.043, "largest_splitting_in_those_filled_states_eV": 0.285, "is_clearly_below_other_sorts_of_order": true, "best_other_order_less_best_altermagnet_meV_per_magnetic_atom": 7.1}, "structure": {"cell": {"a": 4.849, "b": 5.119, "c": 9.607, "beta": 119.59}, "sites": [["Cu", "2a", 0, 0, 0], ["Mg", "4e", 0.204, 0.0659, 0.7438], ["Ir", "2d", 0.5, 0, 0.5], ["O", "4e", 0.1251, 0.2031, 0.4286], ["O", "4e", 0.2032, 0.7044, 0.401], ["O", "4e", 0.4638, 0.0882, 0.2981]], "relaxed_in": "r²SCAN+U (U = 3 eV on Cu)", "starting_structure": "a calculated one from the Materials Project"}, "ground_state": {"method": "r²SCAN+U", "program": "dft", "energy_above_hull_meV_per_atom": 47, "magnetic_order": "antiferromagnetic"}, "notes_on_the_results": {"notes": ["It is an altermagnet, of d-wave type. No translation or inversion takes one spin's atoms to the other's, but a twofold screw rotation does. So the two spins' bands are split, with a sign that changes across two surfaces through Γ. Of the orders that were searched, the best that isn't an altermagnet lies 7.1 meV per Cu or Ir atom higher. That compares the best order of each sort on the structure and k-points of the search's rougher runs, and so leaves out what each gains by relaxing. An order that alternates from cell to cell is no altermagnet. For each of the 7 distinct ways to double the cell, the one that is most like this order was also run, with no atom moved from this order's own relaxed structure. The lowest of those, which alternates across the (001) planes, lies 7.5 meV per Cu or Ir atom higher. The energy that is given for the best other order counts the lowest of the doubled cells too.", "The splittings leave out spin–orbit coupling, and are between each band and the same band of the other spin at its k-point. A mean splitting is over a mesh of 1,009 k-points that is skewed to keep off the planes where symmetry allows no splitting. The largest splitting found in the top 1 eV of the filled states is 0.29 eV, between −0.67 and −0.39 eV from the valence top, at a point near k = (0.36, 0.27, −0.35). Bands are paired in order of energy, which understates a splitting where they cross. Here k is in the reciprocal axes of the conventional cell. Spin–orbit coupling can quench or turn the moments of Ir, so the real order is unsure.", "The remaining notes are on the crystal's structure and ground state.", "The crystal has moments on Ir, which has no U, and in our tests on such compounds so narrow a gap in r²SCAN+U was typically a seventh of HSE06's."]}, "run_times": {"this_property": ["r²SCAN+U single point with band energies (20 atoms, 432 k-points, bands at 504 k-points, spin-polarised): 87 s on 16 vCPUs (AMD EPYC).", "r²SCAN+U single point, 8 runs (spin-polarised): from 13 s (20 atoms, 96 k-points) to 50 s (40 atoms, 48 k-points) on 16 vCPUs (AMD EPYC), summing to 3.9 min.", "Together these used 85 vCPU-minutes."]}}